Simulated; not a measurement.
{"formula": "Ru5Rh7", "space_group": "Cmmm", "property": "Mössbauer parameters", "of": {"nucleus": "99Ru"}, "method": {"name": "r²SCAN", "program": "dft", "known_error": "In our tests its isomer shifts missed 11 measured ones by 0.06 mm/s on average, of a range of 1.9."}, "notes": ["The parameters are for atoms at rest. Velocities are for the γ ray of 89.4 keV. The coupling is eQVzz, for the excited level's tabulated quadrupole moment Q of +231 mb (Stone, IAEA, INDC(NDS)-0833, 2021). A site's number counts its element's sites in the structure's order.", "The isomer shift is against Ru metal, from the density at the nucleus by a straight line that is fitted to the measured shifts of 11 sites. Four of those are complex ions, which we calculated in salts of our own choice. We haven't compared this nucleus's calculated couplings with measured ones."], "values": {"sites": {"Ru1": {"isomer_shift_mm_per_s": -0.04, "quadrupole_coupling_mm_per_s": 0.08, "Vzz_1e21_V_per_m2": 1.05, "asymmetry": 0.22, "Vzz_axis": "along a (towards a neighbouring Rh)"}, "Ru2": {"isomer_shift_mm_per_s": -0.01, "quadrupole_coupling_mm_per_s": 0.12, "Vzz_1e21_V_per_m2": 1.56, "asymmetry": 0.4, "Vzz_axis": "at 76° to its shortest bond (to Rh)"}, "Ru3": {"isomer_shift_mm_per_s": -0.02, "quadrupole_coupling_mm_per_s": -0.03}}, "mean_isomer_shift_mm_per_s": -0.02}, "structure": {"cell": {"a": 5.363, "b": 16.109, "c": 3.786}, "sites": [["Ru", "2a", 0, 0, 0], ["Ru", "4f", 0.25, 0.25, 0.5], ["Ru", "4i", 0, 0.1669, 0], ["Rh", "2b", 0.5, 0, 0], ["Rh", "4i", 0, 0.3298, 0], ["Rh", "8q", 0.2457, 0.0835, 0.5]], "relaxed_in": "r²SCAN", "starting_structure": "a calculated one from the Alexandria database"}, "ground_state": {"method": "r²SCAN", "program": "dft", "energy_above_hull_meV_per_atom": 37, "magnetic_order": "none"}, "notes_on_the_results": {"notes": ["At Ru1, a coarser mesh of k-points changes the quadrupole coupling by 0.01 mm/s.", "At Ru2, a coarser mesh of k-points changes the quadrupole coupling by 0.01 mm/s.", "At Ru3, a coarser mesh of k-points changes the quadrupole coupling by 0.01 mm/s.", "So its gradient, in 10²¹ V/m², isn't given as a value: Vzz = −0.43 along b (along its bonds to Rh and Ru) and η = 0.09.", "By Löwdin's projections, Ru1's d orbitals hold 7.17 electrons, and dxy + dx²−y² − (dxz + dyz)/2 − dz² is +0.01, with z along the axis of Vzz; Ru2's d orbitals hold 7.16 electrons, and dxy + dx²−y² − (dxz + dyz)/2 − dz² is +0.03, with z along the axis of Vzz; Ru3's d orbitals hold 7.17 electrons, and dxy + dx²−y² − (dxz + dyz)/2 − dz² is +0.01, with z along the axis of Vzz. These counts move charge from anions to cations, so they compare only between sites with like neighbours, and to about 0.03 electron. A positive imbalance makes Vzz more positive, but uneven p orbitals, which aren't counted, often outweigh it."]}, "run_times": {"this_property": ["r²SCAN single point with electric field gradients (12 atoms, 1,188 k-points): 32 s on 16 vCPUs (Intel Xeon).", "r²SCAN single point with electric field gradients (12 atoms, 486 k-points): 24 s on 4 vCPUs (AMD EPYC).", "r²SCAN single point (12 atoms, 486 k-points): 69 s on 4 vCPUs (Intel Xeon).", "Together these used 15 vCPU-minutes."]}}